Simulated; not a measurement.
{"formula": "VSiTe", "space_group": "P4/nmm", "property": "plasma frequency and Fermi velocity", "method": {"name": "r²SCAN+rVV10", "program": "The DFT code and BoltzTraP2 26.3.1", "known_error": "In our tests on 28 metals, its plasma frequencies missed the measured ones by 13% in the median and were mostly too high, most of all in the magnets Fe and FeSn, at 1.7 and 2.6 times the measured."}, "notes": ["BoltzTraP2 interpolated the bands from 165 irreducible k-points. The sums over the Fermi surface are at 300 K, without spin–orbit coupling. The plasma frequency is Drude's, unscreened. All electrons are taken to have one mean free path λ, which isn't calculated. Correlations that make electrons heavier are left out.", "These are the figures of the magnetic order that is given, and can change much with that order."], "caution": "The crystal's structure or ground state is in some doubt; see the notes after the results.", "structure": {"origin_choice": 2, "cell": {"a": 3.442, "c": 9.741}, "sites": [["V", "2c", 0.25, 0.25, 0.1914], ["Si", "2a", 0.75, 0.25, 0], ["Te", "2c", 0.25, 0.25, 0.6684]], "relaxed_in": "r²SCAN+rVV10", "starting_structure": "a calculated one from the Alexandria database"}, "values": {"plasma_frequency_eV": 2.28, "rms_fermi_velocity_1e5_m_per_s": 2.47, "resistivity_times_mean_free_path_1e-16_ohm_m2": 24.7, "lowest_plasma_frequency_eV": 1.56, "highest_plasma_frequency_eV": 2.56, "resistivity_times_mean_free_path_along_best_axis_1e-16_ohm_m2": 19.6, "resistivity_times_mean_free_path_along_worst_axis_1e-16_ohm_m2": 52.3}, "ground_state": {"method": "r²SCAN+rVV10", "program": "dft", "energy_above_hull_meV_per_atom": 150, "magnetic_order": "antiferromagnetic"}, "notes_on_the_results": {"notes": ["The plasma frequency is 2.56 eV in the ab plane and 1.56 along c, with a root mean square of 2.28. On their own k-mesh, these sums have 0.62 states per eV and atom at the Fermi level.", "The resistivity times λ is 19.6 × 10⁻¹⁶ Ω m² in the ab plane and 52.3 along c, with a harmonic mean of 24.7.", "The remaining notes are on the crystal's structure and ground state.", "DFT often gives a metal weak moments that the real one lacks, so this one's may not be real."]}, "run_times": {"this_property": ["r²SCAN+rVV10 single point with band energies, 3 runs (12 atoms, 384 k-points, spin-polarised): from 26 s (bands at 320 k-points) to 39 s (bands at 165 k-points) on 16 vCPUs, summing to 96 s.", "BoltzTraP2, band interpolation and Boltzmann transport, 2 runs (12 atoms): 3 s (12 bands, 69 irreducible k-points) and 3 s (10 bands, 165 irreducible k-points) on 4 vCPUs (AMD EPYC).", "Together these used 26 vCPU-minutes."]}}